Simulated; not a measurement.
{"formula": "SiO2", "space_group": "P4_32_12", "property": "surface energy and band edges", "of": {"face": "(1 0 1)", "termination": "O (out of Si2O3), with O (out of SiO) at 0.95 Å, Si (out of SiO) at 1.55 Å, O at 1.80 Å, O at 1.90 Å, O at 2.18 Å, Si2O2 (out of Si2O3) at 2.41 Å and Si at 2.65 Å beneath it as cut"}, "method": {"name": "r²SCAN on a slab", "program": "dft"}, "notes": ["The cut isn't flat, but goes round some atoms.", "The cut breaks 4.6 Si–O (1.61 Å) bonds per nm², for the two new faces together.", "The slab is bare and stoichiometric. A learned potential (PET-OMat) chose its cut and starting positions, from which r²SCAN relaxed it.", "The remaining notes are on the crystal's structure and ground state.", "A real form can lie above another if it is made at high pressure or temperature. DFT can also misrank two forms, as r²SCAN puts rutile above anatase, and hcp Co above bcc.", "The gap in r²SCAN is typically 20 to 30% too narrow, by our tests."], "caution": "Some of these results are doubtful; see the notes after them.", "structure": {"cell": {"a": 7.527, "c": 8.645}, "sites": [["Si", "4a", 0.085, 0.085, 0], ["Si", "8b", 0.1194, 0.6749, 0.999], ["O", "8b", 0.0576, 0.3753, 0.404], ["O", "8b", 0.1191, 0.8836, 0.4521], ["O", "8b", 0.1359, 0.2057, 0.1469]], "relaxed_in": "r²SCAN", "starting_structure": "a measured one from the Crystallography Open Database", "slab": {"atoms": 72, "thickness_A": 11.4, "surface_cell": {"a": 7.53, "b": 11.46, "gamma": 90.0}}}, "values": {"surface_energy_J_per_m2": null, "ionisation_energy_eV": null, "electron_affinity_eV": null}, "ground_state": {"method": "r²SCAN", "program": "dft", "energy_above_hull_meV_per_atom": 11, "magnetic_order": "none"}, "notes_on_the_results": {"notes": ["More than 3.5 Å below the face, neighbouring atoms move 1.1 Å against each other as the slab relaxes, so it may no longer be a piece of this crystal. So its figures are unreliable, and none is given as a value.", "The remaining notes are on the crystal's structure and ground state.", "The crystal lies 11 meV per atom above another structure of this formula, a measured one (COD 9005017) in space group P3_221."], "on_the_method": {"known_error": "None applies, since it gives no value."}}, "run_times": {"this_property": ["The learned potential PET-OMat, first guess at the structure, which DFT may not use (36 atoms): 14 s on 4 vCPUs (AMD EPYC).", "The learned potential PET-OMat, screening and relaxations of candidate slabs, 4 runs: from 3.0 min (at most 128 atoms, 1 face) to 20 min (at most 200 atoms, 7 faces) on 16 vCPUs (AMD EPYC), summing to 37 min.", "r²SCAN relaxation in a fixed cell, 8 runs (cell with vacuum): from 4.5 min (72 atoms, 6 k-points, 8 steps) to 25 min (72 atoms, 6 k-points, 30 steps) on 16 vCPUs, summing to 2.1 h.", "r²SCAN single point, 12 runs: from 12 s (72 atoms, 4 k-points, cell with vacuum) to 2.2 min (72 atoms, 16 k-points, cell with vacuum) on 16 vCPUs, summing to 12 min.", "r²SCAN single point, 3 runs (36 atoms): from 15 s (3×3×3 k-mesh) to 28 s (36 k-points) on 4 vCPUs (Intel Xeon), summing to 71 s.", "r²SCAN single point with band energies, 3 runs (108 atoms, cell with vacuum): from 6.9 min (6 k-points, bands at 14 k-points) to 9.3 min (9 k-points, bands at 16 k-points) on 16 vCPUs, summing to 24 min.", "r²SCAN single point with band energies (36 atoms, 3×3×3 k-mesh, bands at 1 k-point): 24 s on 4 vCPUs (Intel Xeon).", "HSE06 single point with band energies (36 atoms, 3×3×3 k-mesh, bands at 2 k-points): 1.7 min on 16 vCPUs (AMD EPYC).", "HSE06 single point, 3 runs (72 atoms, 4 k-points, cell with vacuum): 14 min to 1.9 h each on 16 vCPUs (Intel Xeon), summing to 2.4 h.", "Together these used 92 vCPU-hours.", "These runs were for 5 cuts of its faces together."]}}